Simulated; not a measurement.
{"formula": "NaMgBr2Cl", "space_group": "Cmcm", "property": "refractive index and optical absorption", "method": {"name": "r²SCAN by independent particles, moved to HSE06's gap, without excitons, local fields, phonons or spin–orbit coupling", "program": "dft", "known_error": "In our tests on 54 crystals with direct gaps over 1.2 eV, it missed the refractive index measured below the gap by 3% on average, while Abbe numbers were about a quarter too high, and absorption near the edge was often only half the measured."}, "notes": ["The onsets rest on HSE06's gap, which is too narrow in such halides, and leave out excitons, which lower a real edge and so take back part of that error. In our tests on five, that gap lay from 1.5 eV under the measured edge of absorption to 0.3 above it.", "The remaining notes are on the crystal's structure and ground state.", "The gap of a halide in r²SCAN is typically 25 to 35% too narrow, by our tests."], "caution": "Some of these results are doubtful; see the notes after them.", "values": {"refractive_index_at_long_wavelengths": 1.78, "electronic_permittivity": 3.17, "refractive_index_at_589_nm": 1.81, "refractive_index_at_589_nm_by_polarisation": {"along a": 1.82, "along b": 1.81, "along c": 1.79}, "birefringence_at_long_wavelengths": 0.03, "birefringence_at_589_nm": 0.033, "abbe_number": 38, "onset_of_direct_absorption_at_1_per_μm_eV": 5.37, "onset_above_band_gap_eV": 0.25, "onset_of_direct_absorption_at_10_per_μm_eV": 6.29, "direct_absorption_at_589_nm_per_μm": 0, "efficiency_of_an_ideal_solar_cell_0.5_μm_thick_by_direct_absorption_percent": 0.0}, "structure": {"cell": {"a": 3.889, "b": 13.05, "c": 9.519}, "sites": [["Na", "4c", 0, 0.2748, 0.25], ["Mg", "4a", 0, 0, 0], ["Br", "8f", 0, 0.3653, 0.557], ["Cl", "4c", 0, 0.9304, 0.25]], "relaxed_in": "r²SCAN", "starting_structure": "a calculated one from the Alexandria database"}, "ground_state": {"method": "r²SCAN", "program": "dft", "energy_above_hull_meV_per_atom": 36, "magnetic_order": "none"}, "notes_on_the_results": {"notes": ["Every transition is moved up by 0.41 eV, which makes the least direct gap 5.14 eV, as in HSE06. That is also its band gap, to within 0.02 eV.", "The transition across r²SCAN's least direct gap, at Γ, is allowed: its Kane energy 2|p|²/m is 1.63 eV, as a mean over polarisations (0.00 along a, 0.00 along b and 4.9 along c).", "Some polarisation reaches 1 per μm at 5.18 eV, and at 5.52 eV all of them do, a spread of 0.35 eV. By axis, it is first reached at 5.52 eV along a, 5.38 eV along b and 5.18 eV along c.", "Up to 12 eV, the mean ε₂, smoothed by 0.1 eV, has peaks of 5.6 at 9.1 eV and 5.8 at 10.5 eV.", "Spin–orbit coupling, which is left out, narrows the band gap by 0.06 eV, and may move the onsets by as much."]}, "run_times": {"this_property": ["HSE06 single point with band energies (10 atoms, 24 k-points, bands at 5 k-points): 15 s on 16 vCPUs (AMD EPYC).", "r²SCAN single point with independent-particle optics (10 atoms, 80 k-points, 40-point k-mesh for the optics, 85 bands, k·p interpolation between the k-points): 63 s on 4 vCPUs (Intel Xeon).", "r²SCAN single point with independent-particle optics (10 atoms, 80 k-points, 1 k-point for the optics, 26 empty bands): 9 s on 4 vCPUs (Intel Xeon).", "Together these used 8.8 vCPU-minutes."]}}